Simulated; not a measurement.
{"series": "Wet etching of SiH(SiH₃)₂–H, with no further water molecules", "what_changes": "the etchant", "about": "These values are gathered from the members' own records, and the series may have further members that aren't given here. A pair of members is compared in the methods that have both. The methods disagree on it if two put it in opposite orders, each by more than any stated margin, and it's otherwise too close to tell if one is within that margin. Signs are counted likewise. A percentage is null where the mean size is within the margin. Agreement between methods doesn't show that they're right.", "quantities": [{"quantity": "the free-energy barrier at 25 °C, in kJ/mol, as the largest rise from the separate reactants, their complex or an intermediate", "methods_and_checks": ["Each cluster is a free molecule, whose name gives the bond that breaks after a dash, or as atoms 1 and 2 of its SMILES, and one step's rate isn't a film's etch rate. The functionals' values are def2-TZVPD single points by PySCF 2.15.1, in SMD water unless another continuum is named, on B3LYP-D4's structures, which a learned potential proposed, and with B3LYP-D4's vibrations. Any CCSD(T) is Psi4 1.11's DLPNO, with MP2's correction to the basis limit and ωB97M-V's solvation. The separate reactants are the cluster alone, and the etchant with its waters, each at 1 mol/L but for water, which is pure. Every method's barrier is along the path whose top is the lowest found by ωB97M-V, though it may start from a minimum beside that path, and every method's highest free energy is on that same path, which needn't be the lowest by the other methods. These calculations missed their check against measurements. ωB97M-V's barriers are 13 kJ/mol (17%) off on average for molecules in water, and order 49 of 53 clearly different pairs rightly, but its differences are about as far off as the measured ones are large. Against films' etch rates it's 27 kJ/mol (30%) off for Si, Ge and their compounds, and 44 (54%) too low for metals' oxides. It orders only 24 of 35 clear pairs of films rightly, and wrongly makes nitride faster than silica in dilute HF, and Ge slower than Si in H₂O₂.", {"for": ["OH⁻", "F⁻", "HF₂⁻", "HO₂⁻, as an oxidant"], "about": "The continuum alone hydrates a small ion too weakly, so with few waters the separate reactants lie too high, by tens of kJ/mol where there are none, and the levels above them are too low. The barrier can still be much higher, with so little water to carry a proton or hydrate the group that leaves."}, {"for": ["OH⁻"], "about": "Water's own path also runs in such a bath, so a barrier above water's doesn't mean that this etchant slows the step."}, {"for": ["H₂O₂, as an oxidant", "HO₂⁻, as an oxidant"], "about": "In our oxidations by peroxides, ωB97M-V is on average 14 kJ/mol (about 12% of the barrier) above CCSD(T) at 100 highest saddles whose O–O is over 1.7 Å, by up to 49, but on average level with it at 292 shorter ones. So a barrier with a long O–O is probably too high, and its choice between two mechanisms with unlike O–O lengths is unreliable."}, {"for": ["H₂O₂, as an oxidant", "HO₂⁻, as an oxidant"], "about": "The products' complex is the lowest oxidised form that was found, which may lie further steps beyond the last saddle."}], "members": [{"member": "water", "note": "Direct.", "ωB97M-V": 179.6, "PBE0-D3(BJ)": 172.9, "LC-ωPBE-D3(BJ)": 184.0, "CCSD(T)": 192.8, "ωB97M-V in C-PCM": 177.8}, {"member": "OH⁻", "note": "Associative.", "ωB97M-V": 40.6, "PBE0-D3(BJ)": 40.3, "r²SCAN-D4": 37.7, "LC-ωPBE-D3(BJ)": 32.9, "CCSD(T)": 40.6, "ωB97M-V in C-PCM": 38.6}, {"member": "HF", "note": "Direct.", "ωB97M-V": 169.2, "PBE0-D3(BJ)": 168.7, "r²SCAN-D4": 157.4, "LC-ωPBE-D3(BJ)": 171.4, "CCSD(T)": 183.0, "ωB97M-V in C-PCM": 172.4}, {"member": "F⁻", "note": "Associative. Its record lists a doubt.", "ωB97M-V": 88.9, "PBE0-D3(BJ)": 96.0, "r²SCAN-D4": 91.7, "LC-ωPBE-D3(BJ)": 87.7, "CCSD(T)": 86.0, "ωB97M-V in C-PCM": 89.0}, {"member": "HF₂⁻", "note": "Associative.", "ωB97M-V": 75.1, "PBE0-D3(BJ)": 83.4, "r²SCAN-D4": 78.9, "LC-ωPBE-D3(BJ)": 91.0, "CCSD(T)": 79.4, "ωB97M-V in C-PCM": 77.4}, {"member": "H₂O₂, as an oxidant", "note": "Oxidation in one step. Its record lists a doubt.", "ωB97M-V": 168.5, "LC-ωPBE-D3(BJ)": 188.4, "ωB97M-V in C-PCM": 176.6}, {"member": "HO₂⁻, as an oxidant", "note": "Oxidation in several steps.", "ωB97M-V": 64.0, "PBE0-D3(BJ)": 41.9, "r²SCAN-D4": 22.5, "LC-ωPBE-D3(BJ)": 78.5, "CCSD(T)": 42.4, "ωB97M-V in C-PCM": 65.2}]}, {"quantity": "the path's highest free energy above the separate reactants at 25 °C, in kJ/mol", "methods_and_checks": ["Each cluster is a free molecule, whose name gives the bond that breaks after a dash, or as atoms 1 and 2 of its SMILES, and one step's rate isn't a film's etch rate. The functionals' values are def2-TZVPD single points by PySCF 2.15.1, in SMD water unless another continuum is named, on B3LYP-D4's structures, which a learned potential proposed, and with B3LYP-D4's vibrations. Any CCSD(T) is Psi4 1.11's DLPNO, with MP2's correction to the basis limit and ωB97M-V's solvation. The separate reactants are the cluster alone, and the etchant with its waters, each at 1 mol/L but for water, which is pure. Every method's barrier is along the path whose top is the lowest found by ωB97M-V, though it may start from a minimum beside that path, and every method's highest free energy is on that same path, which needn't be the lowest by the other methods. These calculations missed their check against measurements. ωB97M-V's barriers are 13 kJ/mol (17%) off on average for molecules in water, and order 49 of 53 clearly different pairs rightly, but its differences are about as far off as the measured ones are large. Against films' etch rates it's 27 kJ/mol (30%) off for Si, Ge and their compounds, and 44 (54%) too low for metals' oxides. It orders only 24 of 35 clear pairs of films rightly, and wrongly makes nitride faster than silica in dilute HF, and Ge slower than Si in H₂O₂.", {"for": ["OH⁻", "F⁻", "HF₂⁻", "HO₂⁻, as an oxidant"], "about": "The continuum alone hydrates a small ion too weakly, so with few waters the separate reactants lie too high, by tens of kJ/mol where there are none, and the levels above them are too low. The barrier can still be much higher, with so little water to carry a proton or hydrate the group that leaves."}, {"for": ["OH⁻"], "about": "Water's own path also runs in such a bath, so a barrier above water's doesn't mean that this etchant slows the step."}, {"for": ["H₂O₂, as an oxidant", "HO₂⁻, as an oxidant"], "about": "In our oxidations by peroxides, ωB97M-V is on average 14 kJ/mol (about 12% of the barrier) above CCSD(T) at 100 highest saddles whose O–O is over 1.7 Å, by up to 49, but on average level with it at 292 shorter ones. So a barrier with a long O–O is probably too high, and its choice between two mechanisms with unlike O–O lengths is unreliable."}, {"for": ["H₂O₂, as an oxidant", "HO₂⁻, as an oxidant"], "about": "The products' complex is the lowest oxidised form that was found, which may lie further steps beyond the last saddle."}], "members": [{"member": "water", "ωB97M-V": 179.6, "PBE0-D3(BJ)": 172.9, "LC-ωPBE-D3(BJ)": 184.0, "CCSD(T)": 192.8, "ωB97M-V in C-PCM": 177.8}, {"member": "OH⁻", "ωB97M-V": 27.0, "PBE0-D3(BJ)": 31.0, "r²SCAN-D4": 24.7, "LC-ωPBE-D3(BJ)": 32.2, "CCSD(T)": 30.1, "ωB97M-V in C-PCM": 22.1}, {"member": "HF", "ωB97M-V": 169.2, "PBE0-D3(BJ)": 168.7, "r²SCAN-D4": 157.4, "LC-ωPBE-D3(BJ)": 171.4, "CCSD(T)": 183.0, "ωB97M-V in C-PCM": 172.4}, {"member": "F⁻", "ωB97M-V": 62.2, "PBE0-D3(BJ)": 71.3, "r²SCAN-D4": 59.9, "LC-ωPBE-D3(BJ)": 75.8, "CCSD(T)": 63.9, "ωB97M-V in C-PCM": 60.3}, {"member": "HF₂⁻", "ωB97M-V": 75.1, "PBE0-D3(BJ)": 83.4, "r²SCAN-D4": 78.9, "LC-ωPBE-D3(BJ)": 91.0, "CCSD(T)": 79.4, "ωB97M-V in C-PCM": 77.4}, {"member": "H₂O₂, as an oxidant", "ωB97M-V": 168.5, "LC-ωPBE-D3(BJ)": 188.4, "ωB97M-V in C-PCM": 176.6}, {"member": "HO₂⁻, as an oxidant", "ωB97M-V": 55.8, "PBE0-D3(BJ)": 34.2, "r²SCAN-D4": 22.5, "LC-ωPBE-D3(BJ)": 78.5, "CCSD(T)": 38.8, "ωB97M-V in C-PCM": 30.8}]}, {"quantity": "the free energy of the whole reaction with the neutral reagent, between separate molecules with no explicit water at 25 °C, in kJ/mol", "methods_and_checks": ["Each cluster is a free molecule, whose name gives the bond that breaks after a dash, or as atoms 1 and 2 of its SMILES, and one step's rate isn't a film's etch rate. The functionals' values are def2-TZVPD single points by PySCF 2.15.1, in SMD water unless another continuum is named, on B3LYP-D4's structures, which a learned potential proposed, and with B3LYP-D4's vibrations. Any CCSD(T) is Psi4 1.11's DLPNO, with MP2's correction to the basis limit and ωB97M-V's solvation. The separate reactants are the cluster alone, and the etchant with its waters, each at 1 mol/L but for water, which is pure.", "Against eight measured equilibria, ωB97M-V's net reactions are 28 kJ/mol (109%) too favourable for the four in which HF replaces a borate's OH, and 6 (47%) off on average for the rest.", {"for": ["HF"], "about": "Against the NBS tables (Wagman et al., J. Phys. Chem. Ref. Data 11, Suppl. 2, 1982), ωB97M-V in SMD hydrates a lone HF 14 kJ/mol (43%) too weakly, and a water 4 kJ/mol (16%) too strongly, which by itself makes the side with HF too high."}], "members": [{"member": "water", "ωB97M-V": -41.3, "PBE0-D3(BJ)": -34.7, "r²SCAN-D4": -45.9, "LC-ωPBE-D3(BJ)": -37.4, "CCSD(T)": -39.3, "ωB97M-V in C-PCM": -48.6}, {"member": "HF", "ωB97M-V": -73.3, "PBE0-D3(BJ)": -63.7, "r²SCAN-D4": -78.0, "LC-ωPBE-D3(BJ)": -67.9, "CCSD(T)": -70.8, "ωB97M-V in C-PCM": -77.9}, {"member": "H₂O₂, as an oxidant", "ωB97M-V": -398.8, "PBE0-D3(BJ)": -393.0, "r²SCAN-D4": -395.1, "LC-ωPBE-D3(BJ)": -399.4, "CCSD(T)": -409.6, "ωB97M-V in C-PCM": -396.2}], "agreement": {"margin": 4.0, "all methods": {"on_each_member's_sign": {"agree": 3, "disagree": 0}, "on_each_pair's_order": {"agree": 3, "disagree": 0}}, "PBE0-D3(BJ) against ωB97M-V": {"on_each_member's_sign": {"agree": 3, "disagree": 0}, "on_each_pair's_order": {"agree": 3, "disagree": 0}, "mean_difference": 7.33, "mean_absolute_difference_as_percent_of_the_mean_size": 4.3, "mean_absolute_difference_in_changes_between_members_as_percent_of_their_mean_size": 1.1}, "r²SCAN-D4 against ωB97M-V": {"on_each_member's_sign": {"agree": 3, "disagree": 0}, "on_each_pair's_order": {"agree": 3, "disagree": 0}, "mean_difference": -1.87, "mean_absolute_difference_as_percent_of_the_mean_size": 2.5, "mean_absolute_difference_in_changes_between_members_as_percent_of_their_mean_size": 2.3}, "LC-ωPBE-D3(BJ) against ωB97M-V": {"on_each_member's_sign": {"agree": 3, "disagree": 0}, "on_each_pair's_order": {"agree": 3, "disagree": 0}, "mean_difference": 2.9, "mean_absolute_difference_as_percent_of_the_mean_size": 1.9, "mean_absolute_difference_in_changes_between_members_as_percent_of_their_mean_size": 1.7}, "CCSD(T) against ωB97M-V": {"on_each_member's_sign": {"agree": 3, "disagree": 0}, "on_each_pair's_order": {"agree": 3, "disagree": 0}, "mean_difference": -2.1, "mean_absolute_difference_as_percent_of_the_mean_size": 3.0, "mean_absolute_difference_in_changes_between_members_as_percent_of_their_mean_size": 3.7}, "ωB97M-V in C-PCM against ωB97M-V": {"on_each_member's_sign": {"agree": 3, "disagree": 0}, "on_each_pair's_order": {"agree": 3, "disagree": 0}, "mean_difference": -3.1, "mean_absolute_difference_as_percent_of_the_mean_size": 2.8, "mean_absolute_difference_in_changes_between_members_as_percent_of_their_mean_size": 2.8}}}]}